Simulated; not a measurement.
{"formula": "GaPoI", "space_group": "Pnnm", "property": "orbital make-up of the electronic states", "method": {"name": "r²SCAN+rVV10, with Löwdin's projections of the states", "program": "our DFT code", "known_error": "In our tests on 61 crystals, our DFT code and VASP agreed within 0.05 eV on a centre and 1 point on a share nine times in ten, but another choice of orbitals often changes a share by 10 to 60% of itself, and typically moves a centre by 0.1 eV, or by 0.3 for an early metal's d and 0.7 for a metal's p."}, "notes": ["Our DFT code projects the states on free atoms' orbitals, made orthogonal by Löwdin's method, and our own script averages over energy, so counts and shares are approximate.", "A shell's centre is the mean energy of the middle 80% of its filled states, over all its element's atoms, and its marks are the means around their 10% and 90% points. Its count includes its share of the bonds, so a formally empty shell has one too.", "Energies are from the valence-band top, and states are counted down to −17 eV. A shell may have gaps between its marks, so its centre is a mean and needn't be a level. Weight in a distant band can pull a mark far out, and the centre too.", "The shares of the highest filled and the lowest empty state are means over any states that are degenerate with them. Those within 0.3 eV can differ, since a flatter band nearby can outweigh that state.", "The rest of the states lies in shells that aren't named, such as most elements' outer s, or in no orbital, as between the atoms.", "These states are calculated without spin–orbit coupling, which would split I 5p and Po 6p.", "The remaining notes are on the crystal's structure and ground state.", "Nearly all the compounds of Po from which the hull is built are copies of like elements' compounds, so a missing competing phase is likelier than usual.", "Without spin–orbit coupling, the gap in r²SCAN+rVV10 of a compound of Pb, Bi or Po can be far wider than the real one, as it is in PbTe and Bi₂Te₃.", "With spin–orbit coupling a gap in r²SCAN+rVV10 is usually too narrow, so it needn't be nearer the real one than the gap without."], "values": {"filled_shells": {"Ga 4s": {"electrons_per_atom": 1.2, "centre_eV": -6.31, "lower_mark_eV": -11.5, "upper_mark_eV": -4.0}, "Ga 4p": {"electrons_per_atom": 1.9, "centre_eV": null, "lower_mark_eV": null, "upper_mark_eV": -1.2}, "Po 6p": {"electrons_per_atom": 3.9, "centre_eV": -2.32, "lower_mark_eV": null, "upper_mark_eV": -0.6}, "I 5p": {"electrons_per_atom": 5.3, "centre_eV": -1.82, "lower_mark_eV": -4.0, "upper_mark_eV": -0.6}}, "shares_within_0.3_eV_of_the_valence_band_top_percent": {"I 5p": 52, "Po 6p": 41, "Ga 4p": 5, "the rest": 2}, "shares_within_0.3_eV_of_the_conduction_band_bottom_percent": {"Po 6p": 46, "Ga 4s": 34, "I 5p": 7, "Ga 4p": 5, "the rest": 8}, "shares_of_the_highest_filled_state_percent": {"I 5p": 52, "Po 6p": 40, "Ga 4p": 6, "the rest": 2}, "shares_of_the_lowest_empty_state_percent": {"Po 6p": 49, "Ga 4s": 36, "Ga 4p": 3, "I 5p": 2, "the rest": 9}}, "structure": {"cell": {"a": 6.268, "b": 16.116, "c": 4.241}, "sites": [["Ga", "4g", 0.01, 0.1964, 0], ["Po", "4g", 0.2447, 0.339, 0], ["I", "4g", 0.2698, 0.0728, 0]], "relaxed_in": "r²SCAN+rVV10", "starting_structure": "a guess, made by putting other elements into another crystal's structure, with its cell estimated from like compounds, by learned potentials and a fit to DFT's volumes"}, "ground_state": {"method": "r²SCAN+rVV10", "program": "our DFT code", "energy_above_hull_meV_per_atom": 0, "magnetic_order": "none"}, "notes_on_the_results": {"notes": ["Part of Ga 4p lies far down, among the s bands, which pull its lower mark down to −12.7 eV, and can pull its centre too, which comes out at −4.19 eV, so neither is given as a value.", "Part of Po 6p lies far down, among the s bands, which pull its lower mark down to −5.5 eV, so that isn't given as a value."]}, "run_times": {"this_property": ["Our DFT code, r²SCAN+rVV10 single point with density of states (12 atoms, 72 k-points, 468-point k-mesh for the density of states): 78 s on 16 vCPUs (Intel Xeon)."]}}